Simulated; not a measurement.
{"formula": "CoAs2", "space_group": "P2_1/c", "property": "spin–orbit splittings at the band edges", "method": {"name": "r²SCAN with spin–orbit coupling", "program": "dft", "known_error": "In our tests on 11 semiconductors with no atom heavier than tellurium, r²SCAN's split-off energies were typically 5% under the measured ones (in Carrier and Wei, arXiv:cond-mat/0403409), while its gaps are usually too narrow, and its spin splittings have had only one test against measurement (Sakano et al., arXiv:1205.3005)."}, "notes": ["The bands, and so the gap, were made self-consistent with spin–orbit coupling, with no atom moved.", "The crystal has an inversion, which with time reversal keeps every level twofold, so no band's spins are split.", "Coordinates of k are in the reciprocal axes of the conventional cell."], "caution": "The crystal's structure or ground state is in some doubt; see the notes after the results.", "values": {"r²SCAN_gap_without_the_coupling_eV": 0.24, "r²SCAN_gap_with_the_coupling_eV": 0.24, "valence_top_at": "near k = (0.2, 0, 0.31)", "conduction_bottom_at": "zone-boundary point k = (0.5, 0, 0)", "valence_spin_splitting_meV": 0, "valence_spin_splitting_coefficient_α_eV_Å": 0, "conduction_spin_splitting_meV": 0, "conduction_spin_splitting_coefficient_α_eV_Å": 0}, "measured": ["Measured: band gap 0.35 eV (thermal gap, approximate)."], "structure": {"cell": {"a": 5.886, "b": 5.848, "c": 5.937, "beta": 115.78}, "sites": [["Co", "4e", 0.2286, 0.0012, 0.2157], ["As", "4e", 0.1571, 0.1344, 0.8259], ["As", "4e", 0.346, 0.6324, 0.1335]], "relaxed_in": "r²SCAN", "starting_structure": "a measured one from the Crystallography Open Database"}, "ground_state": {"method": "r²SCAN", "program": "dft", "energy_above_hull_meV_per_atom": 0, "magnetic_order": "none"}, "notes_on_the_results": {"notes": ["Without the coupling, neither edge is a threefold level that lies clear of the other bands, so no split-off energy is given.", "The remaining notes are on the crystal's structure and ground state.", "In r²SCAN, a gap as narrow as this crystal's is often half the real one, or less."]}, "run_times": {"this_property": ["r²SCAN+SOC single point with band energies (12 atoms, 96 k-points, with a search for the band edges): 8.1 min on 16 vCPUs (AMD EPYC)."]}}